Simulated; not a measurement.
{"formula": "CrPd12Bi3", "space_group": "P4/mmm", "property": "altermagnetism and spin splitting", "method": {"name": "r²SCAN", "program": "dft", "known_error": "Its classing of a given order agreed with a second analysis for all 137 antiferromagnets in our tests, so it is as sure as the calculated order and structure."}, "notes": ["In the calculated order, spins are opposed in all of the Cr–Cr pairs at 4.05 Å and in none at 5.72 Å. The real crystal's pattern can be another.", "The values leave out spin–orbit coupling.", "The remaining notes are on the crystal's structure and ground state.", "r²SCAN puts the magnetic metals Cr, Fe and Co too low in energy beside many of their compounds, so one that has been made can seem unstable, most of all where that element is among its competing phases.", "r²SCAN can give a metal moments that are too large, or that the real one lacks, and can choose the wrong order."], "structure": {"cell": {"a": 4.048, "c": 16.238}, "sites": [["Cr", "1a", 0, 0, 0], ["Pd", "1c", 0.5, 0.5, 0], ["Pd", "1d", 0.5, 0.5, 0.5], ["Pd", "2h", 0.5, 0.5, 0.2493], ["Pd", "4i", 0, 0.5, 0.1162], ["Pd", "4i", 0, 0.5, 0.3729], ["Bi", "1b", 0, 0, 0.5], ["Bi", "2g", 0, 0, 0.2374]], "relaxed_in": "r²SCAN", "starting_structure": "a calculated one from the Alexandria database"}, "values": {"is_altermagnet": false, "largest_spin_moment_within_a_sphere_μB": 3.57}, "ground_state": {"method": "r²SCAN", "program": "dft", "energy_above_hull_meV_per_atom": 10, "magnetic_order": "antiferromagnetic"}, "notes_on_the_results": {"notes": ["It isn't an altermagnet, since a translation takes one spin's atoms to the other's, which makes the two spins' bands the same at every k-point. None of the orders that were searched is one."]}}